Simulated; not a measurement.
{"formula": "Ba2CoUO6", "space_group": "Fm-3m", "property": "Bader charges", "method": {"name": "r²SCAN+U (U = 2.3 eV on Co and 1 eV on uranium), with Bader's analysis of the density", "program": "our DFT code", "known_error": "In our tests on over 100 crystals, our DFT code's and VASP's mean charges of an element differed by 0.01 e in the median, and by about 0.3 e at most, in perchlorates, where our DFT code's match a calculation with all the electrons."}, "notes": ["A Bader charge is not an oxidation state: in a salt it's usually smaller, and in an alloy it also counts how the atoms share the space.", "Our own script averages the atoms' charges, and gives any maximum of the density on a bond between two like atoms of a non-metal or metalloid to those atoms.", "The values leave out spin–orbit coupling.", "The remaining notes are on the crystal's structure and ground state.", "In our tests on oxides, the gap in r²SCAN with a U missed measured ones by 0.5 eV on average, and was about as often too wide as too narrow.", "With spin–orbit coupling a gap in r²SCAN+U is usually too narrow, so it needn't be nearer the real one than the gap without.", "r²SCAN+U can choose the wrong magnetic order, or give one to a crystal that really has none."], "structure": {"cell": {"a": 8.395}, "sites": [["Ba", "8c", 0.25, 0.25, 0.25], ["Co", "4a", 0, 0, 0], ["U", "4b", 0.5, 0.5, 0.5], ["O", "24e", 0.252, 0, 0]], "relaxed_in": "r²SCAN+U (U = 2.3 eV on Co and 1 eV on uranium)", "starting_structure": "a calculated one from the Materials Project"}, "values": {"mean_charges_e": {"Ba": 1.6, "Co": 1.43, "U": 2.89, "O": -1.25}, "mean_basin_volumes_Å3": {"Ba": 22.6, "Co": 9.1, "U": 13.6, "O": 13.3}}, "ground_state": {"method": "r²SCAN+U", "program": "our DFT code", "energy_above_hull_meV_per_atom": 0, "magnetic_order": "antiferromagnetic"}, "run_times": {"this_property": ["Our DFT code, r²SCAN+U single point with Bader charges (20 atoms, 160 k-points, spin-polarised): 41 s on 16 vCPUs (AMD EPYC)."]}}